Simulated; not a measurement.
{"formula": "Rb5OIBr2", "space_group": "Immm", "property": "band gap under pressure", "method": {"name": "r²SCAN+rVV10, from cells of slightly less and more volume with the shape and atoms relaxed, at 0 K", "program": "dft", "known_error": "In our tests of r²SCAN on nine mostly stiff crystals without moments, the gap's dE/d ln V was on average 1.0 eV from the measured one and its dE/dP 7 meV per GPa, though a soft crystal's error per GPa can be many times that."}, "notes": ["The slopes leave out spin–orbit coupling, which can change them.", "The remaining notes are on the crystal's structure and ground state.", "The gap in r²SCAN+rVV10 is typically 20 to 30% too narrow, by our tests."], "caution": "Some of these results are doubtful; see the notes after them.", "values": {"gap_slope_with_pressure_meV_per_GPa": 19.1, "gap_slope_with_log_volume_eV": -0.29, "least_direct_gap_slope_with_log_volume_eV": -0.29, "hydrostatic_bulk_modulus_GPa": 15.1}, "structure": {"cell": {"a": 5.365, "b": 7.845, "c": 16.227}, "sites": [["Rb", "2a", 0, 0, 0], ["Rb", "8l", 0, 0.2652, 0.3777], ["O", "2b", 0, 0.5, 0.5], ["I", "2d", 0.5, 0, 0.5], ["Br", "4i", 0, 0, 0.2085]], "relaxed_in": "r²SCAN+rVV10", "starting_structure": "a calculated one from the Alexandria database"}, "ground_state": {"method": "r²SCAN+rVV10", "program": "dft", "energy_above_hull_meV_per_atom": 14, "band_gap_eV": 1.19, "band_gap_with_spin_orbit_eV": 1.19, "magnetic_order": "none"}, "notes_on_the_results": {"notes": ["With 2% less and more volume (steps of 0.02 in ln V), and the shape and atoms relaxed, the pressure changes by +0.32 and −0.29 GPa, which is a bulk modulus of 15.1 GPa. Each 1% of volume changes a by 0.30%, b by 0.51% and c by 0.19%.", "The r²SCAN+rVV10 gap changes by +5 meV when squeezed and by −6 meV when stretched, so dE/d ln V is −0.29 eV and dE/dP is 19.1 meV per GPa.", "The gap stays direct, so the least direct gap has nearly the same slope.", "A slope of under 1 eV in the volume is within the method's error, so even its sign is unsure."]}, "run_times": {"this_property": ["r²SCAN+rVV10 relaxation in a fixed cell, 6 runs (9 atoms, 135 k-points): from 7 s (1 step) to 43 s (4 steps) on 16 vCPUs (Intel Xeon), summing to 96 s.", "r²SCAN+rVV10 single point with band energies, 3 runs (9 atoms, 24 k-points, bands at 36 k-points): 21 s each on 4 vCPUs (Intel Xeon), summing to 63 s.", "Together these used 30 vCPU-minutes."]}}